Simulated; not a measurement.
{"formula": "Y3Ag3ZrSe8", "space_group": "R-3m", "property": "effective masses", "method": {"name": "r²SCAN+rVV10 without spin–orbit coupling or phonons, as the bare bands' conductivity masses, averaged over each edge's carriers at 300 K", "program": "The DFT code and BoltzTraP2 26.3.1", "known_error": "In our tests against HSE06 with spin–orbit coupling, r²SCAN's mean masses were 8% off for the electrons of 12 semiconductors and 13% off for the holes of nine, which were mostly too light."}, "notes": ["A carrier's mass is the harmonic mean over directions.", "The distance to the next band is the least at one k-point, among the states within 0.1 eV of the edge.", "Coordinates of k are in the reciprocal axes of the conventional cell.", "The remaining notes are on the crystal's structure and ground state.", "r²SCAN+rVV10 puts Cu's and Ag's filled d levels too high, so such a compound's gap is typically 0.6 to 1.1 eV too narrow, and can close."], "caution": "Some of these results are doubtful; see the notes after them.", "structure": {"cell": {"a": 8.147, "c": 19.475}, "sites": [["Ag", "9d", 0.5, 0, 0.5], ["Y", "9e", 0.5, 0, 0], ["Zr", "3a", 0, 0, 0], ["Se", "6c", 0, 0, 0.2505], ["Se", "18h", 0.1597, 0.8403, 0.0792]], "relaxed_in": "r²SCAN+rVV10", "starting_structure": "a calculated one from the Alexandria database"}, "values": {"electron_mass_mₑ": 1.1, "electron_masses_by_direction_mₑ": {"in the ab plane": 0.97, "along c": 1.4}, "electron_density_of_states_mass_mₑ": 2.0, "effective_density_of_conduction_states_at_300_K_per_cm3": 6.8e+19, "conduction_bottom_at": "Γ", "distance_to_the_next_conduction_band_eV": 0.0, "hole_mass_mₑ": 0.59, "hole_masses_by_direction_mₑ": {"in the ab plane": 0.68, "along c": 0.46}, "hole_density_of_states_mass_mₑ": 3.7, "effective_density_of_valence_states_at_300_K_per_cm3": 1.8e+20, "valence_top_at": "near k = (0.22, 0.22, 0)", "distance_to_the_next_valence_band_eV": 0.0}, "ground_state": {"method": "r²SCAN+rVV10", "program": "dft", "energy_above_hull_meV_per_atom": 49, "magnetic_order": "none"}, "notes_on_the_results": {"notes": ["Two bands meet at the conduction bottom, to within 5 meV.", "HSE06 puts the valence top at zone-boundary point k = (0, 0, 1.5), so the holes' masses may differ from these."]}, "run_times": {"this_property": ["r²SCAN+rVV10 single point with band energies, 2 runs (15 atoms, 3×3×3 k-mesh): 9 s (bands at 1 k-point) and 28 s (bands at 19 k-points) on 4 vCPUs (AMD EPYC).", "r²SCAN+rVV10 single point with band energies, 5 runs (15 atoms, 3×3×3 k-mesh): from 17 s (bands at 133 k-points) to 38 s (bands at 320 k-points) on 16 vCPUs (AMD EPYC), summing to 2.4 min.", "BoltzTraP2, band interpolation and Boltzmann transport (15 atoms, 7 bands, 618 irreducible k-points): 13 s on 4 vCPUs (AMD EPYC).", "Together these used 42 vCPU-minutes."]}}